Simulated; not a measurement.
{"series": "The size of N on a site of C in metals", "what_changes": "the host", "about": "These values are gathered from the members' own records, and the series may have further members that aren't given here. A pair of members is compared in the methods that have both. The methods disagree on it if two put it in opposite orders, each by more than any stated margin, and it's otherwise too close to tell if one is within that margin. Signs are counted likewise. A percentage is null where the mean size is within the margin. Agreement between methods doesn't show that they're right.", "quantities": [{"quantity": "the relaxation volume, in Å³", "methods_and_checks": ["Plane-wave PAW DFT, from supercells' stresses, with each method on its own lattice. On about 4×4×4 k-points the main method (PBEsol, or RPBE in Fe, Co and Ni) missed 63 measured volumes of solutes and vacancies in elemental metals by just over 25% of their mean size on average, with every clear sign right, which narrowly fails a mark that was set beforehand. It was worst in iron and for both vacancies that were checked, whose contractions came out about twice the measured ones. No compound was checked. The series' departures from straight lines depend on the k-mesh, and are unsure."], "members": [{"member": "rock-salt TaC", "PBEsol": -0.6, "r²SCAN": -0.5, "RPBE": -0.4}, {"member": "rock-salt TiC", "PBEsol": -1.3, "r²SCAN": -1.4, "RPBE": -1.3}], "agreement": {"margin": 0.7, "all methods": {"on_each_member's_sign": {"agree": 1, "disagree": 0, "too_close_to_tell": 1}, "on_each_pair's_order": {"agree": 0, "disagree": 0, "too_close_to_tell": 1}}, "r²SCAN against PBEsol": {"on_each_member's_sign": {"agree": 1, "disagree": 0, "too_close_to_tell": 1}, "on_each_pair's_order": {"agree": 0, "disagree": 0, "too_close_to_tell": 1}, "mean_difference": 0.0, "mean_absolute_difference_as_percent_of_the_mean_size": 10.5, "mean_absolute_difference_in_changes_between_members_as_percent_of_their_mean_size": 28.6}, "RPBE against PBEsol": {"on_each_member's_sign": {"agree": 1, "disagree": 0, "too_close_to_tell": 1}, "on_each_pair's_order": {"agree": 0, "disagree": 0, "too_close_to_tell": 1}, "mean_difference": 0.1, "mean_absolute_difference_as_percent_of_the_mean_size": 10.5, "mean_absolute_difference_in_changes_between_members_as_percent_of_their_mean_size": 28.6}}}]}